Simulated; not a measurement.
{"formula": "LaMnInSe3", "space_group": "Pnma", "property": "effective masses", "method": {"name": "r²SCAN+rVV10 without spin–orbit coupling or phonons, as the bare bands' conductivity masses, averaged over each edge's carriers at 300 K", "program": "The DFT code and BoltzTraP2 26.3.1", "known_error": "We have no test on magnets, whose masses depend strongly on the functional."}, "notes": ["A carrier's mass is the harmonic mean over directions.", "The distance to the next band is the least at one k-point, among the states within 0.1 eV of the edge.", "Spin–orbit coupling on its heavy atoms can change the masses markedly.", "The moments are held in their order, which a real crystal may have lost at 300 K. Another order, even of nearly the same energy, can halve or double a heavy mass.", "The remaining notes are on the crystal's structure and ground state.", "Without a U, the gap in r²SCAN+rVV10 of a compound with moments on an open d shell can be several times too narrow.", "r²SCAN+rVV10 can choose the wrong magnetic order, or give one to a crystal that really has none."], "structure": {"cell": {"a": 12.049, "b": 4.372, "c": 12.229}, "sites": [["La", "4c", 0.011, 0.25, 0.177], ["Mn", "4c", 0.2585, 0.25, 0.8082], ["In", "4c", 0.1669, 0.25, 0.5119], ["Se", "4c", 0.1077, 0.25, 0.9458], ["Se", "4c", 0.2721, 0.25, 0.2046], ["Se", "4c", 0.4618, 0.25, 0.848]], "relaxed_in": "r²SCAN+rVV10", "starting_structure": "a calculated one from the Open Quantum Materials Database"}, "values": {"electron_mass_mₑ": 2.4, "electron_masses_by_direction_mₑ": {"along a": 1.6, "along b": 2.4, "along c": 4.2}, "electron_density_of_states_mass_mₑ": 2.7, "effective_density_of_conduction_states_at_300_K_per_cm3": 1.1e+20, "distance_to_the_next_conduction_band_of_its_spin_eV": 0.0, "hole_mass_mₑ": 1.3, "hole_masses_by_direction_mₑ": {"along b": 0.96, "along c": 1.4, "along a": 1.6}, "hole_density_of_states_mass_mₑ": 1.1, "effective_density_of_valence_states_at_300_K_per_cm3": 2.9e+19, "distance_to_the_next_valence_band_of_its_spin_eV": 0.08}, "ground_state": {"method": "r²SCAN+rVV10", "program": "dft", "energy_above_hull_meV_per_atom": 62, "magnetic_order": "antiferromagnetic"}, "notes_on_the_results": {"notes": ["The magnetic cell is twice as large as the crystal's primitive cell. That folds the bands, so the next band can be the same one, brought from another wavevector."]}, "run_times": {"this_property": ["r²SCAN+rVV10 single point with band energies, 9 runs (48 atoms, 36 k-points, spin-polarised): from 1.9 min (bands at 20 k-points) to 12 min (bands at 160 k-points) on 16 vCPUs (AMD EPYC), summing to 65 min.", "BoltzTraP2, band interpolation and Boltzmann transport (48 atoms, 26 bands, 501 irreducible k-points): 10 s on 4 vCPUs (AMD EPYC).", "Together these used 17 vCPU-hours."]}}